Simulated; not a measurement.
{"formula": "ReCoB", "space_group": "Pnma", "property": "electric field gradients and quadrupole couplings", "method": {"name": "r²SCAN", "program": "dft", "known_error": "In our tests on 74 crystals, 83 quadrupole couplings of various elements lay typically 10% from the measured ones, and within 25% four times in five, though small ones can be far off."}, "notes": ["The gradients are for atoms at rest. Vzz is the tensor's principal value of largest size. A coupling is the size of eQVzz/h, for the isotope's tabulated quadrupole moment Q (Stone, IAEA, INDC(NDS)-0833, 2021). The gradients are calculated with harder PAW data than usual, which can change the gradients at elements other than Re by about a tenth.", "Spin–orbit coupling is left out, which can move the gradients at and beside Re. In our tests it moved some heavy elements' by next to nothing, and Bi's in Bi₂Se₃ by over half.", "The remaining notes are on the crystal's structure and ground state.", "r²SCAN puts the magnetic metals Cr, Fe and Co too low in energy beside many of their compounds, so one that has been made can seem unstable, most of all where that element is among its competing phases."], "caution": "Some of these results are doubtful; see the notes after them.", "structure": {"cell": {"a": 5.599, "b": 3.243, "c": 6.465}, "sites": [["Re", "4c", 0.0287, 0.25, 0.1714], ["Co", "4c", 0.1453, 0.25, 0.5552], ["B", "4c", 0.2698, 0.25, 0.8751]], "relaxed_in": "r²SCAN", "starting_structure": "a measured one from the Crystallography Open Database"}, "values": {"sites": {"Re": {"Vzz_1e21_V_per_m2": -11.2, "asymmetry": 0.99, "isotope": "187Re", "quadrupole_coupling_size_MHz": 524, "highest_NQR_line_MHz": 139}, "Co": {"Vzz_1e21_V_per_m2": 2.97, "asymmetry": 0.6, "isotope": "59Co", "quadrupole_coupling_size_MHz": 30.1, "highest_NQR_line_MHz": 6.22}, "B": {"Vzz_1e21_V_per_m2": -0.3, "asymmetry": 0.22, "isotope": "11B", "quadrupole_coupling_size_MHz": 0.298, "highest_NQR_line_MHz": 0.15}}}, "ground_state": {"method": "r²SCAN", "program": "dft", "energy_above_hull_meV_per_atom": 27, "magnetic_order": "none"}, "notes_on_the_results": {"notes": ["By Löwdin's projections, Re's d orbitals hold 5.88 electrons, and dxy + dx²−y² − (dxz + dyz)/2 − dz² is −0.02, with z along the axis of Vzz. These counts move charge from anions to cations, so they compare only between sites with like neighbours, and to about 0.03 electron. A positive imbalance makes Vzz more positive, but uneven p orbitals, which aren't counted, often outweigh it.", "At Co and B, a coarser mesh of k-points may change the gradient by up to a quarter, or by 0.04 × 10²¹ V/m² where it is small.", "Where the asymmetry is near 1, Vzz's sign and axis say little."]}, "run_times": {"this_property": ["r²SCAN single point with electric field gradients (12 atoms, 1,568 k-points, 800 eV cutoff): 44 s on 16 vCPUs (AMD EPYC).", "r²SCAN single point with electric field gradients (12 atoms, 756 k-points, 800 eV cutoff): 71 s on 4 vCPUs (AMD EPYC).", "r²SCAN single point (12 atoms, 756 k-points): 35 s on 4 vCPUs (AMD EPYC).", "Together these used 19 vCPU-minutes."]}}